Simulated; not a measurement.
{"material": "amorphous SiO₂/largely crystalline HfO₂ with an oxide layer of 50% Ce and 50% W", "family": "dipole layers between amorphous silica and largely crystalline hafnia", "design": {"dopant": "Ce", "codopant": "W", "share": 50}, "added_cations_1e14_per_cm2": {"Ce": 3.63, "W": 3.63}, "method": "Learned potentials made this structure. NEP89 quenched the two films, and PET-MAD relaxed them, and then, with every mass set to 25 u, melted the middle of the stack at 5000 K, held it at 3200 K for 4.5 ps, cooled it to 1400 K in 9 ps and then to 100 K, and relaxed it. r²SCAN at 500 eV (PAW, Γ point, dipole correction) then relaxed it for up to 12 steps, towards 0.12 eV/Å. Atoms tagged 0 stayed where the potentials put them, and those tagged 2 moved as one body. The undoped stacks' and crystalline oxides' values were calculated beforehand in the DFT code, with the same PAW files. A threshold shift is the vacuum step of a blank, which is the same stack with a layer of HfO₂, less this stack's.", "check_against_measurements": "This method missed its check: for six elements, differences between mean shifts were 0.32 V off, where 0.25 was allowed and predicting no change gives 0.44. That supports a large change's direction, and not its size. The other quantities are unchecked. No measured shift was compared for Ce. No measured shift was compared for W.", "limits": "There is no silicon channel, gate metal or fixed charge, and the layer was put at the interface by hand. The potentials have no explicit long-range electrostatics. PET-MAD's energies favour large dipoles more than r²SCAN's do, so it probably exaggerates differences between layers. The slab's free faces can set its gap. The melt's height is fixed by an assumed volume for each oxide, which the added thickness mostly repeats.", "note": "This is one small glass. Its step scatters from glass to glass by 0.6 to 1.2 V, depending on the layer, so only the mean of many is a prediction. A state's shares are as the DFT code divides it among the atoms, and another division would give other shares.", "zero_of_the_shifts": "The blank only adds HfO₂ to HfO₂, which should shift nothing, yet its vacuum step lies 0.26 ± 0.05 V from that of the stack with no layer, for an unknown cause. So the zero of these shifts is unsure by about that much, and those from the blank were mostly more negative than the measured ones.", "threshold_shift_of_all_cells_V": {"mean": -0.465, "standard_error": 0.059, "cells": 124, "mean_from_the_stack_with_no_layer": -0.196}, "r2SCAN": {"vacuum_step_hafnia_less_silica_eV": -0.952, "slab_gap_eV": 1.356, "highest_filled_state_shares": {"Si": 0.01, "O": 0.92, "Hf": 0.01, "Ce": 0.05, "W": 0.0}, "lowest_empty_state_shares": {"Si": 0.0, "O": 0.04, "Hf": 0.0, "Ce": 0.96, "W": 0.0}, "threshold_shift_V": -0.96, "largest_force_left_eV_per_angstrom": 0.091, "dopants": {"Ce": {"effective_coordination_number": 4.45, "oxygen_bond_angstrom": 2.183, "share_of_its_oxygens_on_Si": 0.25, "share_of_its_oxygens_on_Hf": 0.31}, "W": {"effective_coordination_number": 4.77, "oxygen_bond_angstrom": 1.848, "share_of_its_oxygens_on_Si": 0.14, "share_of_its_oxygens_on_Hf": 0.57}}, "Si_O_Si_bridges": 44, "oxygens_on_one_Si": 8, "O_O_bonds": 0}, "structure_from_the_learned_potentials": {"cell_angstrom": [10.5, 10.5, 30.0], "elements": "Si Si O O O O Si Si O Si Si Si O O Si O O O O O Si Si Si O Si Si O O Si Si O Si O O O O O Si Si O O O O O O O O O O O Si O Si O O O Si O O O Si O O O O O O O O Si Si O O O O O O O O Hf Hf O Hf Hf O O Hf O O Hf Hf O O O Hf O O O O O O O Hf O O Hf Hf Hf Hf O O Hf Hf O O O Hf Hf O O O O O O Hf O O Hf Hf O O O O Hf O O Hf O O O Hf O Hf O O O O O O O Ce O O O W O O W Ce O W O O Ce W O Ce O O O O O", "tags": "0101000101110111110101010110000011101111000110111011010110100001100110101222221122222221122112121212111111122221122122211121221212122111112211111111111111111111111111111111", "positions_angstrom": [[0.085, 1.847, 6.198], [1.01, 8.081, 9.161], [5.733, 1.923, 8.86], [1.789, 9.626, 12.866], [9.48, 2.924, 5.566], [9.494, 8.159, 6.137], [8.336, 3.964, 6.193], [0.608, 9.767, 11.803], [6.788, 7.422, 5.908], [1.615, 3.144, 13.66], [6.934, 1.91, 9.896], [5.736, 1.221, 12.371], [6.843, 3.628, 5.619], [4.14, 5.27, 11.207], [4.971, 6.628, 10.91], [8.728, 1.899, 12.231], [6.472, 6.068, 10.827], [9.722, 9.242, 12.56], [8.656, 5.58, 6.089], [8.706, 7.034, 13.462], [0.212, 9.227, 6.489], [10.146, 2.202, 11.503], [4.4, 2.756, 8.465], [0.385, 0.771, 11.241], [8.275, 7.118, 6.569], [8.912, 6.844, 9.501], [1.042, 8.789, 10.594], [4.267, 8.167, 5.126], [3.259, 9.254, 5.876], [3.869, 7.798, 8.245], [1.657, 8.867, 5.765], [5.261, 3.991, 5.88], [1.966, 1.679, 14.294], [8.637, 5.31, 9.854], [4.896, 2.577, 12.084], [4.216, 2.88, 5.255], [4.833, 7.667, 12.13], [5.508, 8.865, 12.961], [7.526, 4.853, 10.92], [3.637, 3.179, 9.862], [1.594, 2.156, 5.648], [10.28, 0.24, 6.002], [2.362, 7.375, 8.673], [4.695, 7.588, 9.623], [0.272, 4.38, 19.045], [8.092, 7.309, 8.19], [8.301, 1.527, 9.148], [2.756, 3.702, 12.614], [6.96, 3.431, 10.478], [3.715, 9.208, 7.447], [8.255, 1.872, 13.799], [8.563, 7.802, 10.758], [5.203, 6.975, 5.805], [6.707, 1.364, 13.652], [8.313, 3.641, 7.774], [7.112, 8.922, 12.709], [8.506, 8.174, 12.32], [0.012, 2.103, 7.799], [10.477, 6.856, 9.187], [4.516, 6.73, 7.245], [3.172, 1.799, 5.926], [5.078, 5.465, 5.18], [3.427, 1.845, 7.536], [0.388, 3.088, 12.596], [10.002, 3.076, 10.12], [3.462, 0.288, 5.369], [4.916, 3.97, 7.492], [4.841, 10.358, 12.632], [6.566, 0.845, 11.036], [9.313, 2.744, 8.667], [3.848, 3.671, 11.431], [0.502, 9.185, 8.107], [1.259, 10.08, 15.903], [4.321, 4.338, 23.061], [1.845, 2.583, 24.819], [4.654, 6.088, 24.873], [9.904, 2.581, 24.873], [1.845, 6.086, 24.819], [9.495, 9.795, 17.308], [9.418, 6.117, 19.352], [3.211, 9.585, 23.346], [7.094, 9.587, 24.817], [5.799, 7.834, 24.447], [0.547, 4.33, 24.448], [4.321, 0.836, 23.062], [1.794, 7.836, 22.86], [0.546, 7.832, 24.447], [5.508, 0.842, 19.165], [4.469, 0.75, 15.572], [0.55, 0.831, 24.449], [8.462, 9.584, 23.346], [7.648, 7.298, 18.934], [5.621, 6.313, 20.787], [9.574, 0.832, 23.061], [0.513, 4.591, 16.81], [7.044, 7.832, 22.86], [8.196, 4.35, 19.255], [1.845, 9.583, 24.819], [0.304, 1.037, 18.958], [7.095, 6.087, 24.82], [8.238, 0.971, 19.271], [2.898, 9.649, 21.185], [6.914, 4.3, 20.785], [2.959, 2.635, 21.167], [4.863, 2.54, 17.507], [1.368, 8.025, 20.67], [1.559, 4.371, 20.721], [3.21, 6.087, 23.346], [5.796, 0.834, 24.448], [4.653, 9.584, 24.873], [7.092, 2.583, 24.818], [4.297, 2.604, 19.511], [9.573, 9.896, 19.316], [9.904, 6.082, 24.871], [1.794, 4.334, 22.863], [5.71, 9.376, 20.677], [8.46, 2.581, 23.347], [8.461, 6.082, 23.345], [4.651, 2.588, 24.874], [9.222, 0.927, 14.696], [8.163, 3.377, 14.436], [3.03, 0.865, 19.229], [9.571, 4.33, 23.062], [7.074, 0.941, 16.568], [3.211, 2.587, 23.346], [7.044, 0.834, 22.861], [0.392, 2.66, 20.91], [5.796, 4.336, 24.449], [9.482, 2.717, 19.357], [7.041, 4.336, 22.863], [8.188, 6.05, 21.246], [1.794, 0.837, 22.861], [9.572, 7.833, 23.059], [7.1, 7.83, 20.711], [1.716, 2.933, 17.177], [3.07, 5.85, 21.237], [6.883, 0.824, 20.738], [1.418, 8.566, 18.473], [4.322, 7.836, 23.059], [9.904, 9.582, 24.872], [1.606, 0.988, 20.696], [0.558, 6.128, 20.811], [4.129, 9.627, 19.514], [0.44, 7.73, 15.459], [5.01, 8.642, 14.465], [3.033, 4.429, 19.24], [9.905, 7.991, 19.91], [5.418, 4.363, 19.419], [5.036, 9.503, 17.603], [3.112, 8.194, 16.193], [0.531, 1.488, 16.501], [8.19, 9.622, 21.108], [8.196, 2.617, 21.19], [6.662, 5.748, 14.918], [4.217, 5.893, 19.624], [1.108, 4.061, 14.885], [0.444, 9.86, 20.906], [1.536, 7.61, 16.885], [5.602, 7.603, 16.334], [3.405, 7.667, 19.63], [8.199, 5.251, 14.255], [4.752, 6.386, 17.968], [2.15, 5.918, 16.965], [2.913, 10.114, 14.551], [5.448, 0.875, 17.075], [7.428, 8.332, 15.939], [9.25, 9.216, 15.375], [9.384, 5.381, 15.543], [10.357, 6.484, 17.64], [5.696, 2.522, 20.992], [9.63, 2.988, 17.239], [8.132, 4.807, 12.391]]}, "structure_after_r2SCAN": {"cell_angstrom": [10.5, 10.5, 30.0], "elements": "Si Si O O O O Si Si O Si Si Si O O Si O O O O O Si Si Si O Si Si O O Si Si O Si O O O O O Si Si O O O O O O O O O O O Si O Si O O O Si O O O Si O O O O O O O O Si Si O O O O O O O O Hf Hf O Hf Hf O O Hf O O Hf Hf O O O Hf O O O O O O O Hf O O Hf Hf Hf Hf O O Hf Hf O O O Hf Hf O O O O O O Hf O O Hf Hf O O O O Hf O O Hf O O O Hf O Hf O O O O O O O Ce O O O W O O W Ce O W O O Ce W O Ce O O O O O", "tags": "0101000101110111110101010110000011101111000110111011010110100001100110101222221122222221122112121212111111122221122122211121221212122111112211111111111111111111111111111111", "positions_angstrom": [[0.085, 1.847, 6.198], [1.027, 8.112, 9.183], [5.733, 1.923, 8.86], [1.768, 9.879, 12.884], [9.48, 2.924, 5.566], [9.494, 8.159, 6.137], [8.336, 3.964, 6.193], [0.617, 9.891, 11.778], [6.788, 7.422, 5.908], [1.657, 3.369, 13.612], [6.934, 2.003, 9.894], [5.773, 1.395, 12.388], [6.843, 3.628, 5.619], [4.155, 5.388, 11.112], [4.991, 6.748, 10.887], [8.728, 2.118, 12.232], [6.491, 6.198, 10.856], [9.728, 9.375, 12.537], [8.656, 5.58, 6.089], [8.703, 7.17, 13.394], [0.212, 9.227, 6.489], [10.152, 2.323, 11.488], [4.4, 2.756, 8.465], [0.336, 0.874, 11.188], [8.275, 7.118, 6.569], [8.928, 6.896, 9.507], [1.078, 8.868, 10.604], [4.267, 8.167, 5.126], [3.259, 9.254, 5.876], [3.869, 7.798, 8.245], [1.657, 8.867, 5.765], [5.261, 3.991, 5.88], [2.039, 1.946, 14.32], [8.652, 5.378, 9.906], [4.932, 2.747, 12.1], [4.216, 2.88, 5.255], [4.799, 7.822, 12.079], [5.515, 9.03, 12.859], [7.51, 4.947, 10.941], [3.655, 3.222, 9.853], [1.594, 2.156, 5.648], [10.28, 0.24, 6.002], [2.362, 7.375, 8.673], [4.736, 7.691, 9.593], [0.517, 4.896, 18.964], [8.092, 7.309, 8.19], [8.3, 1.558, 9.178], [2.778, 3.884, 12.546], [6.93, 3.545, 10.427], [3.715, 9.208, 7.447], [8.286, 2.102, 13.81], [8.599, 7.92, 10.713], [5.203, 6.975, 5.805], [6.751, 1.541, 13.664], [8.313, 3.641, 7.774], [7.104, 9.06, 12.579], [8.512, 8.31, 12.265], [0.012, 2.103, 7.799], [10.497, 6.888, 9.216], [4.516, 6.73, 7.245], [3.172, 1.799, 5.926], [5.078, 5.465, 5.18], [3.427, 1.845, 7.536], [0.433, 3.193, 12.567], [10.011, 3.156, 10.088], [3.462, 0.288, 5.369], [4.916, 3.97, 7.492], [4.847, 10.538, 12.596], [6.599, 0.977, 11.073], [9.313, 2.744, 8.667], [3.88, 3.798, 11.385], [0.502, 9.185, 8.107], [1.532, 10.41, 16.045], [4.583, 4.889, 23.003], [2.106, 3.133, 24.761], [4.915, 6.638, 24.815], [10.165, 3.131, 24.816], [2.106, 6.636, 24.762], [9.69, 10.222, 17.263], [9.664, 6.647, 19.28], [3.472, 10.135, 23.288], [7.355, 10.137, 24.76], [6.06, 8.384, 24.39], [0.808, 4.881, 24.391], [4.582, 1.386, 23.004], [2.055, 8.386, 22.802], [0.808, 8.382, 24.389], [5.741, 1.364, 19.081], [4.592, 1.076, 15.504], [0.811, 1.382, 24.391], [8.723, 10.134, 23.288], [7.896, 7.858, 18.883], [5.887, 6.845, 20.743], [9.835, 1.383, 23.003], [0.693, 5.005, 16.705], [7.305, 8.382, 22.802], [8.443, 4.891, 19.201], [2.106, 10.134, 24.761], [0.534, 1.529, 18.91], [7.357, 6.637, 24.762], [8.472, 1.496, 19.209], [3.149, 10.198, 21.137], [7.166, 4.842, 20.727], [3.215, 3.173, 21.091], [4.995, 3.004, 17.4], [1.609, 8.547, 20.624], [1.801, 4.887, 20.653], [3.471, 6.638, 23.288], [6.058, 1.384, 24.39], [4.914, 10.134, 24.815], [7.353, 3.134, 24.76], [4.544, 3.131, 19.432], [9.795, 10.403, 19.274], [10.166, 6.632, 24.813], [2.055, 4.885, 22.805], [5.978, 9.93, 20.639], [8.722, 3.132, 23.289], [8.722, 6.633, 23.288], [4.912, 3.138, 24.816], [9.33, 1.169, 14.64], [8.194, 3.576, 14.516], [3.266, 1.377, 19.164], [9.833, 4.88, 23.004], [7.199, 1.434, 16.465], [3.472, 3.137, 23.288], [7.305, 1.384, 22.804], [0.644, 3.184, 20.848], [6.057, 4.886, 24.392], [9.718, 3.24, 19.308], [7.302, 4.886, 22.805], [8.45, 6.59, 21.184], [2.055, 1.387, 22.803], [9.833, 8.384, 23.001], [7.362, 8.371, 20.666], [1.901, 3.381, 17.079], [3.314, 6.389, 21.185], [7.123, 1.356, 20.673], [1.66, 8.956, 18.459], [4.584, 8.386, 23.001], [10.165, 10.132, 24.815], [1.855, 1.505, 20.641], [0.813, 6.644, 20.729], [4.389, 10.161, 19.486], [0.724, 8.155, 15.32], [5.07, 8.833, 14.379], [3.274, 4.976, 19.175], [10.139, 8.506, 19.892], [5.657, 4.895, 19.366], [5.242, 9.967, 17.568], [3.357, 8.579, 16.204], [0.706, 1.881, 16.491], [8.453, 10.166, 21.054], [8.449, 3.161, 21.128], [6.731, 6.02, 14.992], [4.458, 6.421, 19.611], [1.177, 4.367, 14.78], [0.694, 10.381, 20.853], [1.723, 8.044, 16.843], [5.744, 8.031, 16.292], [3.701, 8.205, 19.614], [8.222, 5.457, 14.272], [4.955, 6.896, 17.926], [2.322, 6.346, 16.886], [3.003, 10.37, 14.537], [5.582, 1.334, 16.989], [7.594, 8.735, 15.785], [9.446, 9.522, 15.336], [9.476, 5.679, 15.487], [10.523, 6.998, 17.513], [5.953, 3.048, 20.908], [9.831, 3.441, 17.204], [8.052, 4.896, 12.435]]}, "run_times": ["melt and quench of 2 cells with the learned potential PET-MAD, 64 runs (172 atoms): 3,196 to 5,453 s each on 4 vCPUs (AMD EPYC).", "r²SCAN relaxation, 128 runs (172 atoms): 432 to 8,788 s each on 16 vCPUs (AMD EPYC, Intel Xeon).", "HSE06 single point, 4 runs (172 atoms): 599 to 1,943 s each on 16 vCPUs (AMD EPYC, Intel Xeon)."]}